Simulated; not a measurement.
{"formula": "Rb2NaHgF6", "space_group": "I4/mmm", "property": "relaxed structure and formation energy", "method": {"name": "r²SCAN", "program": "dft", "known_error": "On oxides and halides in our tests, it missed measured formation enthalpies by 0.07 eV per atom and volumes by 1% on average. Its competing phases and elements may have used any of our builds. Put on one zero, their energies agreed within 0.13 meV per atom in nine of ten, but about one magnetic run in fifty ended in another state."}, "notes": ["A learned potential took the relaxation's first steps, and DFT finished it. No distortion of lower symmetry was looked for, except any that an order of spins or orbitals brings, so the crystal may be unstable against one.", "The values with spin–orbit coupling rest on a further run, with no atom moved and the spins started along c. All the others leave it out.", "The hull is built from a list of measured and predicted phases of these elements, in the same method. Most of those were relaxed by a learned potential and then loosely by DFT, which in a few left the potential's cell as it was.", "A label such as F1 counts that element's sites, in the structure's order.", "The formation energy is relative to bcc Rb, bcc Na, solid Hg and F₂ molecules.", "r²SCAN can choose the wrong magnetic order, or give one to a crystal that really has none."], "caution": "Some of these results are doubtful; see the notes after them.", "values": {"formation_energy_eV_per_atom": -2.352, "energy_above_hull_meV_per_atom": 0, "cohesive_energy_eV_per_atom": 3.18, "band_gap_eV": 0.17, "gap_is_direct": false, "least_direct_gap_eV": 0.24, "density_g_per_cm3": 4.99, "volume_Å3_per_atom": 16.91, "magnetic_order": "ferromagnetic", "kind_of_order_is_decided_in_this_method": false, "net_moment_μB_per_formula_unit": 1.0, "formation_energy_with_spin_orbit_eV_per_atom": -2.357, "band_gap_with_spin_orbit_eV": 0.2, "dimensions_of_bonding": 3, "is_polar": false, "nearest_neighbours_Å": {"Hg–F": 2.09, "Na–F": 2.21, "Rb–F": 3.05}, "neighbours": {"Rb": "12 F (4 at 3.05 and 8 at 3.13 Å) [RbF₁₂ cuboctahedron]", "Na": "6 F (2 at 2.21 and 4 at 2.23 Å) [NaF₆ octahedron]", "Hg": "6 F (4 at 2.09 and 2 at 2.33 Å)", "F1": "1 Na at 2.21 Å, 1 Hg at 2.33 Å and 4 Rb at 3.05 Å", "F2": "1 Hg at 2.09 Å, 1 Na at 2.23 Å and 4 Rb at 3.13 Å"}, "shortest_distances_of_other_pairs_Å": {"Rb–Na": 3.8, "Rb–Hg": 3.8}, "lowest_mixture_of_other_formulas": [{"formula": "Rb3NaHg2F9", "space_group": "P-3m1", "share_of_atoms": 0.5, "formation_energy_eV_per_atom": -2.297, "structure_is_from": "Alexandria"}, {"formula": "Rb2HgF6", "space_group": "P-3m1", "share_of_atoms": 0.3, "formation_energy_eV_per_atom": -2.011, "structure_is_from": "OQMD"}, {"formula": "NaF", "space_group": "Fm-3m", "share_of_atoms": 0.133, "formation_energy_eV_per_atom": -2.951, "structure_is_from": "the Materials Project"}, {"formula": "RbF", "space_group": "Fm-3m", "share_of_atoms": 0.067, "formation_energy_eV_per_atom": -2.87, "structure_is_from": "the Materials Project"}], "energy_above_that_mixture_meV_per_atom": -15}, "structure": {"cell": {"a": 6.104, "c": 9.079}, "sites": [["Rb", "4d", 0, 0.5, 0.25], ["Na", "2a", 0, 0, 0], ["Hg", "2b", 0, 0, 0.5], ["F", "4e", 0, 0, 0.2435], ["F", "8h", 0.2581, 0.2581, 0]], "relaxed_in": "r²SCAN", "before_relaxation": {"source": "a calculated one from the Alexandria database", "space_group": "Fm-3m", "cell": {"a": 8.975}, "sites": [["Rb", "8c", 0.25, 0.25, 0.25], ["Na", "4a", 0, 0, 0], ["Hg", "4b", 0.5, 0.5, 0.5], ["F", "24e", 0.2534, 0, 0]]}}, "notes_on_the_results": {"notes": ["The crystal's relaxation began in space group Fm-3m with 10 atoms in the primitive cell, and didn't keep that symmetry.", "Through its 6 F, Na shares corners with 6 Hg. Through its 6 F, Hg shares corners with 6 Na. That count leaves out Rb.", "Another structure of this formula, one from Alexandria in space group Fm-3m, lies 6 meV per atom above the crystal.", "The magnetic order is undecided, since the lowest states are too close to rank with confidence.", "The gap depends on the order: in r²SCAN and on the same k-points, another state, with opposed spins and no net moment, has a gap that is 0.20 eV wider.", "The starting structure's symmetry leaves electrons in a partly filled degenerate level, so strains that split it were tried too, and led to this state.", "The band gap is indirect, from Γ to the zone-boundary point k = (0.5, 0.5, 0.5). Both edges of the gap belong to the minority spin. The least direct gap within one spin lies at the zone-boundary point k = (0.5, 0.5, 0.5). Here k is in the reciprocal axes of the conventional cell.", "Spin–orbit coupling changes the gap by at most a third, and on average narrows the direct gaps by under a third of the least one, so the bands are taken not to be inverted by it.", "In r²SCAN, a gap as narrow as this crystal's is often half the real one, or less."]}, "run_times": {"relaxation_and_ground_state": ["The learned potential PET-MAD, first guess at the structure, which DFT may not use (10 atoms): 17 s on 4 vCPUs (AMD EPYC).", "r²SCAN single point, 14 runs: from 5 s (10 atoms, 6×6×6 k-mesh, light settings) to 16 s (20 atoms, 100 k-points, spin-polarised, light settings) on 4 vCPUs (Intel Xeon), summing to 2.2 min.", "r²SCAN single point, 7 runs (spin-polarised): from 9 s (20 atoms, 108 k-points, light settings) to 20 s (40 atoms, 128 k-points) on 16 vCPUs, summing to 89 s.", "r²SCAN relaxation, 2 runs (10 atoms, 6×6×6 k-mesh, spin-polarised): 9 s (5 steps) and 15 s (10 steps) on 16 vCPUs (AMD EPYC).", "r²SCAN single point with band energies (10 atoms, 6×6×6 k-mesh, bands at 95 k-points, spin-polarised): 11 s on 16 vCPUs (AMD EPYC).", "r²SCAN single point with band energies, 2 runs (10 atoms, spin-polarised): 9 s (75 k-points, bands at 13 k-points) and 17 s (6×6×6 k-mesh, bands at 17 k-points) on 4 vCPUs.", "r²SCAN+SOC single point with band energies, 2 runs (10 atoms, 75 k-points): 7 s (bands at 13 k-points) and 13 s (with a search for the band edges over many further k-points) on 16 vCPUs.", "Together these used 50 vCPU-minutes."]}}